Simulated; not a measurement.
{"formula": "Ca3Pd4Si2", "space_group": "C2/m", "property": "relaxed structure and formation energy", "method": {"name": "r²SCAN", "program": "dft", "known_error": "On alloys and other crystals with few anions or none in our tests, it missed measured formation enthalpies by 0.05 eV per atom and volumes by 1.5% on average. Its competing phases and elements may have used any of our builds. Put on one zero, their energies agreed within 0.13 meV per atom in nine of ten, but about one magnetic run in fifty ended in another state."}, "notes": ["A learned potential took the relaxation's first steps, and DFT finished it. No distortion of lower symmetry was looked for, except any that an order of spins or orbitals brings, so the crystal may be unstable against one.", "The hull is built from a list of measured and predicted phases of these elements, in the same method. Most of those were relaxed by a learned potential and then loosely by DFT, which in a few left the potential's cell as it was.", "In our tests the cohesive energies of 22 transition metals missed by 0.4 eV per atom on average, and a compound carries its elements' errors in proportion.", "The states at the Fermi level are averaged over about 0.1 eV.", "A label such as Ca1 counts that element's sites, in the structure's order.", "The formation energy is relative to fcc Ca, fcc Pd (ferromagnetic in r²SCAN, unlike the real metal; the moments lower that metal by about 10 meV per Pd atom) and diamond Si.", "Our list of phases has no other structure of this formula, so none was compared."], "values": {"formation_energy_eV_per_atom": -0.763, "energy_above_hull_meV_per_atom": 74, "cohesive_energy_eV_per_atom": 4.32, "band_gap_eV": 0.0, "states_at_fermi_level_per_eV_per_atom": 0.45, "unenhanced_sommerfeld_coefficient_mJ_per_K2_per_mol_of_atoms": 1.06, "density_g_per_cm3": 5.39, "volume_Å3_per_atom": 20.61, "magnetic_order": "none", "dimensions_of_bonding": 3, "is_polar": false, "nearest_neighbours_Å": {"Pd–Si": 2.34, "Ca–Pd": 2.97}, "neighbours": {"Ca1": "8 Pd (4 at 3.03, 2 at 3.37 and 2 at 3.54 Å) and 4 Si at 3.33 Å", "Ca2": "8 Pd at 2.97 to 3.48 Å, 3 Si (1 at 3.03 and 2 at 3.18 Å) and 1 Ca at 3.49 Å [1 more Si at 3.60 Å]", "Pd1": "3 Si (2 at 2.39 and 1 at 2.45 Å), 2 Pd at 2.89 Å and 6 Ca at 3.04 to 3.54 Å", "Pd2": "1 Si at 2.34 Å, 2 Pd at 2.71 Å and 6 Ca at 2.97 to 3.37 Å", "Si": "4 Pd (1 at 2.34, 2 at 2.39 and 1 at 2.45 Å) and 5 Ca (1 at 3.03, 2 at 3.18 and 2 at 3.33 Å) [1 more Ca at 3.60 Å]"}, "shortest_distances_of_other_pairs_Å": {"Si–Si": 3.88}, "lowest_mixture_of_other_formulas": [{"formula": "Ca2Pd2Si", "space_group": "Fdd2", "share_of_atoms": 0.556, "formation_energy_eV_per_atom": -0.829, "structure_is_by_analogy": true}, {"formula": "CaPd2Si", "space_group": "Pnma", "share_of_atoms": 0.444, "formation_energy_eV_per_atom": -0.846, "structure_is_from": "OQMD"}], "energy_above_that_mixture_meV_per_atom": 74}, "structure": {"cell": {"a": 10.842, "b": 4.192, "c": 8.8, "beta": 111.92}, "sites": [["Ca", "2a", 0, 0, 0], ["Ca", "4i", 0.3768, 0, 0.3033], ["Pd", "4i", 0.153, 0, 0.433], ["Pd", "4i", 0.2829, 0, 0.9247], ["Si", "4i", 0.3431, 0, 0.6951]], "relaxed_in": "r²SCAN", "before_relaxation": {"source": "a calculated one from the Alexandria database", "space_group": "C2/m", "cell": {"a": 10.838, "b": 4.211, "c": 8.884, "beta": 111.99}, "sites": [["Ca", "2a", 0, 0, 0], ["Ca", "4i", 0.3761, 0, 0.3034], ["Pd", "4i", 0.1489, 0, 0.4342], ["Pd", "4i", 0.2834, 0, 0.9236], ["Si", "4i", 0.344, 0, 0.6948]]}}, "notes_on_the_results": {"notes": ["No lower state came from starting with parallel spins."]}, "run_times": {"relaxation_and_ground_state": ["The learned potential PET-MAD, first guess at the structure, which DFT may not use (9 atoms): 13 s on 4 vCPUs (AMD EPYC).", "r²SCAN single point, 2 runs (9 atoms): 14 s (54 k-points, spin-polarised) and 18 s (200 k-points, light settings) on 4 vCPUs (Intel Xeon).", "r²SCAN single point, 3 runs (9 atoms): from 10 s (200 k-points, spin-polarised, light settings) to 12 s (480 k-points) on 16 vCPUs (Intel Xeon), summing to 32 s.", "r²SCAN relaxation, 2 runs (9 atoms): 14 s (240 k-points, 6 steps) and 26 s (480 k-points, 5 steps) on 16 vCPUs (Intel Xeon).", "r²SCAN single point with band energies (9 atoms, 240 k-points, bands at 314 k-points): 15 s on 16 vCPUs (Intel Xeon).", "Together these used 26 vCPU-minutes."]}}